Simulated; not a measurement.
{"formula": "Ca3MgO4", "space_group": "Cmmm", "property": "Seebeck coefficient against doping and temperature", "of": {"carriers": "holes"}, "method": {"name": "Boltzmann equation at a constant relaxation time, on HSE06's bands with spin–orbit coupling, as our own script fitted them to its levels and r²SCAN's", "program": "The DFT code and BoltzTraP2 26.3.1", "known_error": "In our only tests with gaps over 1 eV in r²SCAN, on three oxides and TiCoSb, whose gaps reach 2.2 eV, it fell short of all 14 measured coefficients, typically by a third."}, "notes": ["BoltzTraP2 interpolated the bands from 221 k-points that symmetry leaves distinct, and misses further points near the edges by about 1 meV.", "Each mass is that of one parabolic band with as many holes and the same conductivity or Seebeck coefficient.", "The values without an axis are for grains of all orientations side by side.", "While one sign of carrier conducts, the coefficient depends on how the relaxation time changes with energy, and not on its length. The second set of values has scattering in proportion to the density of states, which in doped crystals missed measurements by more, nearly always falling short, and sometimes had the wrong sign.", "Doping only moves the Fermi level in the static crystal's bands, which is crude at 10²¹ per cm³. Phonon drag and polarons are left out, and whether the crystal can be so doped or so heated isn't calculated.", "The remaining notes are on the crystal's structure and ground state.", "The gap in r²SCAN is typically 20 to 30% too narrow, by our tests."], "caution": "Some of these results are doubtful; see the notes after them.", "structure": {"cell": {"a": 6.602, "b": 9.329, "c": 3.302}, "sites": [["Ca", "2a", 0, 0, 0], ["Ca", "4f", 0.25, 0.25, 0.5], ["Mg", "2b", 0.5, 0, 0], ["O", "4h", 0.2641, 0, 0.5], ["O", "4i", 0, 0.2577, 0]], "relaxed_in": "r²SCAN", "starting_structure": "a calculated one from the Alexandria database"}, "values": {"net_doping_per_cm3": [1e+18, 1e+19, 1e+20, 1e+21], "seebeck_coefficient_microvolt_per_K": {"300 K": [626, 430, 244, 100], "600 K": [741, 543, 348, 170], "900 K": [800, 602, 405, 216]}, "seebeck_coefficient_with_scattering_by_density_of_states_microvolt_per_K": {"300 K": [529, 334, 161, 58], "600 K": [656, 458, 267, 109], "900 K": [722, 524, 328, 149]}, "seebeck_coefficient_by_axis_microvolt_per_K": {"a": {"300 K": [618, 422, 237, 99], "600 K": [738, 540, 345, 169], "900 K": [796, 598, 401, 212]}, "b": {"300 K": [648, 451, 261, 102], "600 K": [751, 552, 356, 172], "900 K": [806, 608, 410, 220]}, "c": {"300 K": [621, 424, 238, 98], "600 K": [738, 540, 345, 169], "900 K": [800, 602, 404, 217]}}, "conductivity_over_relaxation_time_1e18_per_ohm_m_s": {"300 K": [0.018, 0.18, 1.8, 17], "600 K": [0.017, 0.17, 1.7, 16], "900 K": [0.015, 0.15, 1.5, 15]}, "conductivity_over_relaxation_time_by_axis_1e18_per_ohm_m_s": {"a": {"300 K": [0.021, 0.21, 2.0, 18], "600 K": [0.018, 0.18, 1.8, 17], "900 K": [0.017, 0.17, 1.6, 16]}, "b": {"300 K": [0.013, 0.13, 1.3, 14], "600 K": [0.014, 0.14, 1.4, 14], "900 K": [0.013, 0.13, 1.3, 13]}, "c": {"300 K": [0.02, 0.2, 2.0, 18], "600 K": [0.018, 0.18, 1.8, 17], "900 K": [0.017, 0.17, 1.6, 16]}}, "fermi_level_below_the_valence_band_top_eV": {"300 K": [-0.11, -0.05, 0.01, 0.12], "600 K": [-0.3, -0.18, -0.06, 0.09], "900 K": [-0.51, -0.33, -0.15, 0.05]}, "conductivity_mass_in_electron_masses": {"300 K": [1.6, 1.6, 1.6, 1.7], "600 K": [1.7, 1.7, 1.7, 1.8], "900 K": [1.8, 1.8, 1.8, 1.9]}, "seebeck_mass_in_electron_masses": {"300 K": [2.8, 2.8, 3.0, 3.6], "600 K": [3.4, 3.4, 3.5, 3.7], "900 K": [3.6, 3.6, 3.6, 3.7]}, "highest_power_factor_over_relaxation_time_1e10_W_per_m_K2_s": {"300 K": 17, "600 K": 46, "900 K": 69}, "doping_at_that_power_factor_per_cm3": {"300 K": 9e+20, "600 K": 1e+21, "900 K": 1e+21}, "seebeck_coefficient_at_that_power_factor_microvolt_per_K": {"300 K": 106, "600 K": 170, "900 K": 216}, "gap_of_these_bands_eV": 5.6}, "ground_state": {"method": "r²SCAN", "program": "dft", "energy_above_hull_meV_per_atom": 85, "magnetic_order": "none"}, "notes_on_the_results": {"notes": ["The bands are r²SCAN's, corrected by a fit to HSE06's own levels at 64 k-points. Near the edges the fit misses a point that is left out of it by about 3 meV, on average.", "The bands have a gap of 5.60 eV, against a gap of 4.46 eV in r²SCAN with spin–orbit coupling.", "Within 0.3 eV of their top, the valence bands have maxima at Γ (one valley, shared by 2 bands) and at Γ (one valley, 0.05 eV lower).", "The highest power factor is sought among the dopings of 10¹⁷ to 10²¹ per cm³ that give the coefficient the carriers' own sign, and leave the Fermi level within 0.5 eV of the gap. At 600 and 900 K it is still rising at one of those limits."]}, "run_times": {"this_property": ["r²SCAN+SOC single point with band energies, 3 runs (8 atoms, 96 k-points): from 10 s (bands at 74 k-points) to 15 s (bands at 132 k-points) on 16 vCPUs (AMD EPYC), summing to 35 s.", "r²SCAN+SOC single point with band energies (8 atoms, 96 k-points, bands at 16 k-points): 13 s on 4 vCPUs (AMD EPYC).", "Gaussian-process model of a hybrid's correction to the bands, 3 runs: 1 to 2 s each on 4 vCPUs (Intel Xeon), summing to 4 s.", "HSE06+SOC single point with band energies, 2 runs (8 atoms, 54 k-points, light settings): 33 s (bands at 20 k-points) and 40 s (bands at 28 k-points) on 16 vCPUs (AMD EPYC).", "BoltzTraP2, band interpolation and Boltzmann transport (8 atoms, 10 bands, 221 irreducible k-points): 7 s on 4 vCPUs (Intel Xeon).", "BoltzTraP2, band interpolation and search for valleys (8 atoms, 10 bands, 221 irreducible k-points): 3 s on 4 vCPUs (Intel Xeon).", "Together these used 31 vCPU-minutes."]}}